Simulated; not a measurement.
{"formula": "In2CrGeSe6", "space_group": "C2/c", "property": "electric field gradients and quadrupole couplings", "method": {"name": "r²SCAN+rVV10", "program": "dft", "known_error": "In our tests on 74 crystals, none a known magnet or with a U, 83 quadrupole couplings lay typically 10% from the measured ones, but small ones can be far off, and in four salts with nearly degenerate d orbitals Fe's Mössbauer splittings were mostly 1.6 to 3 times too large."}, "notes": ["The gradients are for atoms at rest. Vzz is the tensor's principal value of largest size. A coupling is the size of eQVzz/h, for the isotope's tabulated quadrupole moment Q (Stone, IAEA, INDC(NDS)-0833, 2021). A site's number counts its element's sites in the structure's order.", "Spin–orbit coupling is left out, which can move the gradients at and beside In. In our tests it moved some heavy elements' by next to nothing, and Bi's in Bi₂Se₃ by over half.", "The gradients are those of the magnetic state, whose order, uneven filling of the orbitals or slight distortion can give a site a gradient or an asymmetry that the structure's symmetry forbids. Where it makes a site's atoms differ, the largest is given. An NQR line leaves out the hyperfine field of that order, which would split it.", "The remaining notes are on the crystal's structure and ground state.", "r²SCAN+rVV10 can choose the wrong magnetic order, or give one to a crystal that really has none."], "caution": "Some of these results are doubtful; see the notes after them.", "values": {"sites": {"In": {"Vzz_1e21_V_per_m2": 9.85, "asymmetry": 0.54, "Vzz_axis": "at 71° to its shortest bond (to Se)", "isotope": "115In", "quadrupole_coupling_size_MHz": 184, "highest_NQR_line_MHz": 29.9}, "Cr": {"Vzz_1e21_V_per_m2": 0.96, "asymmetry": 0.91, "isotope": "53Cr", "quadrupole_coupling_size_MHz": 3.49, "highest_NQR_line_MHz": 1.97}, "Ge": {"Vzz_1e21_V_per_m2": -4.04, "asymmetry": 0.1, "isotope": "73Ge", "quadrupole_coupling_size_MHz": 19.1, "highest_NQR_line_MHz": 3.19}, "Se1": {"Vzz_1e21_V_per_m2": -7.43, "asymmetry": 0.82}, "Se2": {"Vzz_1e21_V_per_m2": -20.3, "asymmetry": 0.58}, "Se3": {"Vzz_1e21_V_per_m2": -31.5, "asymmetry": 0.19}}}, "structure": {"cell": {"a": 12.693, "b": 11.768, "c": 6.729, "beta": 100.36}, "sites": [["In", "8f", 0.1787, 0.0964, 0.2785], ["Cr", "4e", 0, 0.4156, 0.25], ["Ge", "4e", 0, 0.7393, 0.25], ["Se", "8f", 0.1054, 0.4236, 0.6099], ["Se", "8f", 0.1256, 0.2873, 0.1032], ["Se", "8f", 0.128, 0.1003, 0.6293]], "relaxed_in": "r²SCAN+rVV10", "starting_structure": "a calculated one from the Alexandria database"}, "ground_state": {"method": "r²SCAN+rVV10", "program": "dft", "energy_above_hull_meV_per_atom": 119, "magnetic_order": "antiferromagnetic"}, "notes_on_the_results": {"notes": ["By Löwdin's projections, In's p orbital along the axis of Vzz holds 0.49 electrons, and the two across it 0.54 each on average. These counts move charge from anions to cations, so they compare only between sites with like neighbours, and to about 0.03 electron. In our tests an imbalance of under 0.2 electron followed the gradient poorly.", "Where the asymmetry is near 1, Vzz's sign and axis say little.", "The remaining notes are on the crystal's structure and ground state.", "Calculated moments can open a gap as narrow as this crystal's in one that is really a metal, as r²SCAN's do in TaSe₂, though a real gap may also be wider."]}, "run_times": {"this_property": ["r²SCAN+rVV10 single point with electric field gradients (40 atoms, 112 k-points, spin-polarised): 4.5 min on 32 vCPUs (Intel Xeon).", "r²SCAN+rVV10 single point (40 atoms, 112 k-points, spin-polarised): 26 min on 16 vCPUs (Intel Xeon).", "Together these used 9.2 vCPU-hours."]}}